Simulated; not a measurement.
{"formula": "IrSn4", "space_group": "P3_121", "property": "phonon spectrum", "method": {"name": "harmonic phonons by finite displacements in r²SCAN", "program": "The DFT code for the forces and phonopy 4.13 for the interpolation, with our own scripts for the force constants and sums", "known_error": "In our tests on crystals that r²SCAN makes metals without moments, the entropy at 298 K was typically 2% from the measured one and at worst 13% too low (13 crystals), the highest optical frequency at Γ, without any longitudinal shift, typically 4% and at worst 14% (14), and the zone's boundary wasn't tested."}, "notes": ["The force constants are from frozen waves at 4 distinct wavevectors, on a superlattice that is at least 13 Å across.", "The electrons are smeared by 0.15 eV, which weakens any anomaly that comes from the Fermi surface.", "The sums over the modes are given whether or not the crystal survives to each temperature, and leave out anharmonicity, thermal expansion and the electrons' part.", "The k-points can move a metal's low modes far: in our tests a denser mesh raised one by half in one metal, and made a large imaginary one real in another.", "An instability that the Fermi surface causes between the calculated wavevectors could be missed, as could a weak one to a uniform strain.", "The Debye temperature is that of a Debye spectrum with the same mean frequency, and can lie far from the usual one, which rests on the sound waves.", "The dispersion's lines are in the reciprocal axes of the conventional cell, and run from Γ up to the wave that doubles the primitive cell. A point with * is interpolated, which is least sure for the lowest branches, and can make a real mode imaginary.", "The values leave out spin–orbit coupling.", "The remaining notes are on the crystal's structure and ground state.", "r²SCAN puts grey tin, the reference for Sn, about 0.1 eV per atom too far below white tin, the metal (against the real difference in Mehl et al., arXiv:2010.07168). So a metal's formation energy can be about 0.1 eV too high for each Sn atom, as our fit to measured intermetallics also finds, with a wide scatter. That changes its energy above the hull only where elemental Sn is a competing phase."], "values": {"has_imaginary_modes": false, "highest_frequency_cm-1": 189, "optical_frequencies_at_gamma_cm-1": [65, 66, 66, 77, 77, 77, 79, 82, 82, 86, 89, 96, 96, 99, 100, 100, 102, 106, 108, 108, 113, 113, 128, 135, 138, 138, 140, 140, 145, 153, 153, 158, 159, 159, 169, 169, 169, 171, 175, 175, 182, 182], "frequencies_at_zone_boundary_cm-1": {"A": [38, 42, 42, 45, 72, 73, 73, 78, 78, 78, 83, 83, 86, 86, 96, 96, 96, 101, 101, 102, 102, 106, 108, 119, 124, 124, 129, 129, 129, 147, 147, 151, 151, 153, 157, 157, 158, 159, 170, 172, 172, 174, 174, 181, 189], "L": [48, 52, 60, 61, 65, 65, 69, 71, 76, 78, 85, 86, 91, 93, 96, 97, 97, 101, 102, 104, 107, 112, 112, 122, 123, 130, 134, 137, 137, 139, 141, 149, 149, 151, 157, 158, 160, 163, 165, 166, 168, 168, 178, 178, 181], "M": [50, 52, 56, 61, 65, 69, 71, 73, 75, 75, 81, 85, 92, 92, 94, 97, 98, 102, 104, 106, 109, 114, 118, 118, 121, 127, 129, 130, 139, 143, 146, 150, 152, 156, 159, 162, 164, 164, 164, 168, 171, 171, 171, 172, 176]}, "dispersion_cm-1": {"(ζ, 0, 0)": {"ζ = 0": [0, 0, 0, 65, 66, 66, 77, 77, 77, 79, 82, 82, 86, 89, 96, 96, 99, 100, 100, 102, 106, 107, 107, 113, 113, 128, 135, 138, 138, 140, 140, 145, 153, 153, 158, 159, 159, 169, 169, 169, 171, 175, 175, 182, 182], "ζ = 1/4*": [29, 33, 53, 64, 67, 68, 69, 74, 75, 78, 80, 83, 87, 90, 91, 96, 100, 103, 105, 107, 108, 111, 112, 115, 115, 129, 132, 132, 137, 143, 143, 149, 154, 155, 156, 160, 161, 166, 167, 170, 170, 172, 174, 178, 179], "ζ = 1/2": [50, 52, 56, 61, 65, 69, 71, 73, 75, 75, 81, 85, 92, 92, 94, 97, 98, 102, 104, 106, 109, 114, 118, 118, 121, 127, 129, 130, 139, 143, 146, 150, 152, 156, 159, 162, 164, 164, 164, 168, 171, 171, 171, 172, 176]}, "(ζ, ζ, 0)": {"ζ = 0": [0, 0, 0, 65, 66, 66, 77, 77, 77, 79, 82, 82, 86, 89, 96, 96, 99, 100, 100, 102, 106, 107, 107, 113, 113, 128, 135, 138, 138, 140, 140, 145, 153, 153, 158, 159, 159, 169, 169, 169, 171, 175, 175, 182, 182], "ζ = 1/3*": [52, 57, 57, 63, 66, 66, 73, 73, 78, 79, 79, 79, 85, 93, 93, 96, 99, 101, 101, 112, 112, 115, 119, 119, 122, 127, 130, 130, 141, 141, 142, 152, 152, 158, 158, 163, 163, 164, 164, 168, 168, 172, 172, 173, 173], "ζ = 1/2": [50, 52, 56, 61, 65, 69, 71, 73, 75, 75, 81, 85, 92, 92, 94, 97, 98, 102, 104, 106, 109, 114, 118, 118, 121, 127, 129, 130, 139, 143, 146, 150, 152, 156, 159, 162, 164, 164, 164, 168, 171, 171, 171, 172, 176]}, "(0, 0, ζ)": {"ζ = 0": [0, 0, 0, 65, 66, 66, 77, 77, 77, 79, 82, 82, 86, 89, 96, 96, 99, 100, 100, 102, 106, 107, 107, 113, 113, 128, 135, 138, 138, 140, 140, 145, 153, 153, 158, 159, 159, 169, 169, 169, 171, 175, 175, 182, 182], "ζ = 1/4*": [21, 23, 40, 56, 58, 72, 73, 75, 79, 82, 83, 85, 85, 90, 92, 96, 98, 101, 101, 104, 104, 107, 108, 112, 116, 127, 131, 133, 140, 140, 147, 147, 148, 154, 157, 157, 162, 163, 169, 170, 171, 173, 178, 179, 187], "ζ = 1/2": [38, 42, 42, 45, 72, 73, 73, 78, 78, 78, 83, 83, 86, 86, 96, 96, 96, 101, 101, 102, 102, 106, 108, 119, 124, 124, 129, 129, 129, 147, 147, 151, 151, 153, 157, 157, 158, 159, 170, 172, 172, 174, 174, 181, 189]}}, "density_of_states": {"bin_width_cm-1": 10, "percent_of_modes": [0, 0, 0, 1, 2, 4, 7, 8, 7, 9, 9, 6, 6, 5, 6, 9, 11, 8, 1]}, "mean_frequency_cm-1": 117, "mean_frequency_by_element_cm-1": {"Ir": 116, "Sn": 117}, "debye_temperature_of_the_mean_frequency_K": 225, "widest_gap_cm-1": 0, "zero_point_energy_meV_per_atom": 21.8, "vibrational_free_energy_meV_per_atom": {"50 K": 21, "100 K": 15, "200 K": -11, "298 K": -48, "600 K": -207, "1000 K": -478}, "vibrational_entropy_J_per_K_mol_atoms": {"50 K": 5.8, "100 K": 16.6, "200 K": 31.7, "298 K": 41.3, "600 K": 58.4, "1000 K": 71.1}, "isochoric_heat_capacity_J_per_K_mol_atoms": {"50 K": 11.2, "100 K": 19.6, "200 K": 23.4, "298 K": 24.2, "600 K": 24.8, "1000 K": 24.9}, "isochoric_specific_heat_at_298_K_J_per_g_K": 0.182, "mean_on_site_force_constant_N_per_m": {"Ir": 168, "Sn": 108}, "rms_displacement_along_one_axis_at_298_K_Å": {"Ir": 0.069, "Sn": 0.087}, "rms_displacement_along_one_axis_at_0_K_Å": {"Ir": 0.03, "Sn": 0.038}, "rms_displacement_by_axis_at_298_K_Å": {"Ir": {"c": 0.066, "perpendicular to c": 0.071}, "Sn": {"c": 0.085, "perpendicular to c": 0.088}}}, "measured": ["Measured: Debye temperature 255 K (single crystal, calorimetric, low-temperature specific heat)."], "structure": {"cell": {"a": 6.849, "c": 8.617}, "sites": [["Ir", "3a", 0.3117, 0, "1/3"], ["Sn", "3b", 0.0842, 0, "5/6"], ["Sn", "3b", 0.6289, 0, "5/6"], ["Sn", "6c", 0.2341, 0.4952, 0.9344]], "relaxed_in": "r²SCAN", "starting_structure": "a calculated one from the Materials Cloud three-dimensional crystals database, as copied in the data set Massive Atomic Diversity"}, "ground_state": {"method": "r²SCAN", "program": "dft", "energy_above_hull_meV_per_atom": 13, "magnetic_order": "none"}, "notes_on_the_results": {"notes": ["The zone's boundary is listed only where a wave doubles the cell. The softest mode there has 78% of its kinetic energy on Sn and 22% on Ir, and moves the atoms mostly perpendicular to c. Sn moves furthest.", "The spectrum has no gap wider than 6 cm⁻¹."]}, "run_times": {"this_property": ["r²SCAN single point (15 atoms, 144 k-points): 29 s on 4 vCPUs (AMD EPYC).", "r²SCAN single point, 73 runs: from 21 s (15 atoms, 144 k-points) to 88 s (30 atoms, 72 k-points) on 16 vCPUs (AMD EPYC), summing to 69 min.", "phonopy, phonon spectrum and thermal properties from given force constants (15 atoms): 2 s on 4 vCPUs (AMD EPYC).", "phonopy, phonon density of states from given force constants (15 atoms): 2 s on 4 vCPUs (AMD EPYC).", "phonopy, phonon dispersion from given force constants (15 atoms): 1 s on 4 vCPUs (AMD EPYC).", "Together these used 18 vCPU-hours."]}}